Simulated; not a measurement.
{"formula": "FeRh7", "space_group": "Fm-3m", "property": "electric field gradients and quadrupole couplings", "method": {"name": "r²SCAN", "program": "dft", "known_error": "In our tests on 74 crystals, none a known magnet or with a U, 83 quadrupole couplings lay typically 10% from the measured ones, but small ones can be far off, and in four salts with nearly degenerate d orbitals Fe's Mössbauer splittings were mostly 1.6 to 3 times too large."}, "notes": ["The gradients are for atoms at rest. Vzz is the tensor's principal value of largest size. A site's number counts its element's sites in the structure's order.", "The remaining notes are on the crystal's structure and ground state.", "r²SCAN can give a metal moments that are too large, or that the real one lacks, and can choose the wrong order."], "caution": "Some of these results are doubtful; see the notes after them.", "values": {"sites": {"Fe": {"Vzz_1e21_V_per_m2": -0.28, "asymmetry": 0.0}, "Rh1": {"Vzz_1e21_V_per_m2": -0.25, "asymmetry": 0.0, "Vzz_axis": "along ⟨100⟩"}, "Rh2": {"Vzz_1e21_V_per_m2": 2.41, "asymmetry": 0.61, "Vzz_axis": "along ⟨110⟩ (towards a neighbouring Rh)"}}}, "structure": {"cell": {"a": 7.579}, "sites": [["Fe", "4a", 0, 0, 0], ["Rh", "4b", 0.5, 0.5, 0.5], ["Rh", "24d", 0, 0.25, 0.25]], "relaxed_in": "r²SCAN", "starting_structure": "a calculated one from the Alexandria database"}, "ground_state": {"method": "r²SCAN", "program": "dft", "energy_above_hull_meV_per_atom": 0, "magnetic_order": "antiferromagnetic"}, "notes_on_the_results": {"notes": ["At Rh1, a coarser mesh of k-points changes the gradient by 17%.", "At Rh2, a coarser mesh of k-points changes the gradient by 5%.", "By Löwdin's projections, Rh1's d orbitals hold 8.16 electrons, and dxy + dx²−y² − (dxz + dyz)/2 − dz² is 0.00, with z along the axis of Vzz; Rh2's d orbitals hold 8.22 electrons, and dxy + dx²−y² − (dxz + dyz)/2 − dz² is +0.10, with z along the axis of Vzz. These counts move charge from anions to cations, so they compare only between sites with like neighbours, and to about 0.03 electron. A positive imbalance makes Vzz more positive, but uneven p orbitals, which aren't counted, often outweigh it.", "The structure's symmetry would allow no gradient at Rh1, but the magnetic order, or a distortion too slight to be shown, breaks that symmetry.", "At Fe, a coarser mesh of k-points may change the gradient by up to a quarter, or by 0.04 × 10²¹ V/m² where it is small.", "The gradients are those of the magnetic state, whose order, uneven filling of the orbitals or slight distortion can give a site a gradient or an asymmetry that the structure's symmetry forbids. Where it makes a site's atoms differ, the largest is given. Vzz runs from +2.07 to +2.41 at Rh2."]}, "run_times": {"this_property": ["r²SCAN single point with electric field gradients, 2 runs (16 atoms, spin-polarised): 24 s (392 k-points) and 41 s (864 k-points) on 16 vCPUs (AMD EPYC).", "r²SCAN single point (16 atoms, 392 k-points, spin-polarised): 31 s on 16 vCPUs (AMD EPYC).", "Together these used 26 vCPU-minutes."]}}